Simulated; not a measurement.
{"formula": "VPt2", "space_group": "Immm", "property": "relaxed structure and ground state", "method": {"name": "r²SCAN+D4", "program": "dft", "in_general": "The crystal is relaxed with density functional theory in a plane-wave PAW code, using r²SCAN+D4, with spin. That is r²SCAN, a meta-GGA functional, with the D4 correction for dispersion forces. DFT starts from a learned potential's guess (PET-MAD or PET-OMat) where that lies near the starting structure, and from the starting structure too where the guess goes far. A few collinear magnetic orders are tried wherever a moment survives, and the relaxation keeps the starting symmetry unless such an order lowers it. All this is at 0 K, for perfectly ordered crystals, without zero-point energy, spin–orbit coupling or a Hubbard U. D4 adds an attraction between pairs of atoms, whose strength goes by their elements, their numbers of neighbours and their estimated charges, and a term for triples. For many elements the pairs' strength can change abruptly with the number of neighbours, which put steps of up to 40 meV per atom in the energies of their measured crystals as we scaled the cells. Such steps turned up with Be, Na, Mg, K, Ca, Cr, Mn, Fe, Co, Ni, Rb, Sr, Tc, Ru, Pd, In, Sn, Cs, Ba, Eu, Re, Os, Tl and Pb, though seldom with some of them. Smaller ones, of up to about 7 meV per atom, also turned up with some of the other elements, most often Mo and W.", "caveats": ["In our tests, without D4, r²SCAN made most magnetic metals' net moments too large, a few by over half. A weak moment can be several times too large, and even a large one may not be real."]}, "notes": ["In our tests, without D4, r²SCAN made most magnetic metals' net moments too large, a few by over half. A weak moment can be several times too large, and even a large one may not be real."], "structure": {"cell": {"a": 2.722, "b": 3.813, "c": 8.339}, "sites": [["V", "2a", 0, 0, 0], ["Pt", "4i", 0, 0, 0.3383]], "relaxed_in": "r²SCAN+D4", "starting_structure": "a measured one from the Crystallography Open Database", "before_relaxation": {"space_group": "Immm", "cell": {"a": 2.73, "b": 3.8, "c": 8.323}, "sites": [["V", "2a", 0, 0, 0], ["Pt", "4i", 0, 0, 0.341]]}}, "values": {"volume_Å3_per_atom": 14.43, "density_g_per_cm3": 16.92, "formation_energy_eV_per_atom": -0.617, "band_gap_eV": 0.0, "magnetic_order": "antiferromagnetic", "net_spin_moment_μB_per_formula_unit": 0.0, "largest_atomic_spin_moment_μB": 1.06}, "measured": ["Measured at an unlisted temperature: a = 2.730 Å, b = 3.800 Å and c = 8.323 Å (Giessen and Grant, Journal of the Less-Common Metals 8, 114, 1965; COD 1538092). The relaxed volume is 0.2% larger. In the measured cell, the relaxed fractional coordinates put every atom within 0.03 Å of its measured place."], "notes_on_the_results": {"notes": ["Relaxed VPt₂: space group Immm, 3 atoms in the primitive cell, 14.43 Å³ per atom, 16.92 g/cm³", "Neighbours: V has 10 Pt (8 at 2.70 and 2 at 2.82 Å) and 2 V at 2.72 Å [cuboctahedron]. Pt has 7 Pt (1 at 2.70, 2 at 2.72 and 4 at 2.77 Å) and 5 V (4 at 2.70 and 1 at 2.82 Å) [cuboctahedron].", "Formation energy: −0.617 eV per atom, from bcc V (space group Im-3m) and fcc Pt (space group Fm-3m).", "Magnetism: antiferromagnetic, with no net moment. Spins are opposed in all of the V–V pairs at 2.72 Å and in all at 3.81 Å. The spins form alternating (110) layers, 2.2 Å apart. The moments within atomic spheres, whose radii are about 0.4 of each atom's shortest bond and so grow with it, are V ±1.06, Pt ±0.06 μB. A first search missed these moments, which only some starts reach. DFT often gives such a metal moments that the real one lacks, so these may not be real.", "This is the lowest state found from eight collinear starts. On the structure relaxed from parallel spins, rougher runs with fewer k-points give the states these energies in meV per V, by the share of V–V pairs that are opposed: this order (all at 2.71 Å and all at 3.80 Å), −39; all at 2.71 Å and none at 3.80 Å, −25; no moments, 0. With each relaxed and with the full k-points, this state lies 44 meV per V below the state without moments.", "Band gap (r²SCAN+D4): none, so it is a metal. The density of states at the Fermi level, averaged over about 0.1 eV, is 0.55 per eV per atom."]}, "run_times": {"this_calculation": ["r²SCAN+D4 single point, 12 runs: from 6 s (3 atoms, 960 k-points, light settings) to 46 s (6 atoms, 480 k-points, spin-polarised, light settings) on 4 vCPUs (Intel Xeon), summing to 3.0 min.", "r²SCAN+D4 single point (6 atoms, 972 k-points, spin-polarised): 10 s on 16 vCPUs (Intel Xeon).", "r²SCAN+D4 relaxation, 4 runs (3 atoms, 960 k-points, spin-polarised): from 20 s (5 steps) to 28 s (6 steps) on 4 vCPUs (Intel Xeon), summing to 94 s.", "r²SCAN+D4 relaxation, 3 runs: from 11 s (6 atoms, 8×8×8 k-mesh, spin-polarised, 6 steps) to 18 s (6 atoms, 972 k-points, spin-polarised, 4 steps) on 16 vCPUs, summing to 41 s.", "r²SCAN+D4 single point with band energies (6 atoms, 972 k-points, bands at 654 k-points, spin-polarised): 18 s on 16 vCPUs (AMD EPYC).", "Together these used 36 vCPU-minutes."]}}